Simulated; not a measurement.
{"material": "amorphous SiO₂/largely crystalline HfO₂ with an oxide layer of 50% Ta and 50% Y", "family": "dipole layers between amorphous silica and largely crystalline hafnia", "design": {"dopant": "Y", "codopant": "Ta", "share": 50}, "added_cations_1e14_per_cm2": {"Ta": 3.63, "Y": 3.63}, "method": "Learned potentials made this structure. NEP89 quenched the two films, and PET-MAD relaxed them, and then, with every mass set to 25 u, melted the middle of the stack at 5000 K, held it at 3200 K for 4.5 ps, cooled it to 1400 K in 9 ps and then to 100 K, and relaxed it. r²SCAN at 500 eV (PAW, Γ point, dipole correction) then relaxed it for up to 12 steps, towards 0.12 eV/Å. Atoms tagged 0 stayed where the potentials put them, and those tagged 2 moved as one body. The undoped stacks' and crystalline oxides' values were calculated beforehand in the DFT code, with the same PAW files. A threshold shift is the vacuum step of a blank, which is the same stack with a layer of HfO₂, less this stack's.", "check_against_measurements": "This method missed its check: for six elements, differences between mean shifts were 0.32 V off, where 0.25 was allowed and predicting no change gives 0.44. That supports a large change's direction, and not its size. The other quantities are unchecked. Measured with Y alone, in other stacks: −0.14 V for 0.1 nm of its oxide, and −0.22 V for 0.7 nm (Zheng et al., IEEE Transactions on Electron Devices, 2022).", "limits": "There is no silicon channel, gate metal or fixed charge, and the layer was put at the interface by hand. The potentials have no explicit long-range electrostatics. PET-MAD's energies favour large dipoles more than r²SCAN's do, so it probably exaggerates differences between layers. The slab's free faces can set its gap. The melt's height is fixed by an assumed volume for each oxide, which the added thickness mostly repeats.", "note": "This is one small glass. Its step scatters from glass to glass by 0.6 to 1.2 V, depending on the layer, so only the mean of many is a prediction. A state's shares are as the DFT code divides it among the atoms, and another division would give other shares.", "zero_of_the_shifts": "The blank only adds HfO₂ to HfO₂, which should shift nothing, yet its vacuum step lies 0.26 ± 0.05 V from that of the stack with no layer, for an unknown cause. So the zero of these shifts is unsure by about that much, and those from the blank were mostly more negative than the measured ones. This layer's mean shift is negative from the blank and positive from the stack with no layer, so the calculation doesn't show which way it moves a threshold.", "threshold_shift_of_all_cells_V": {"mean": -0.255, "standard_error": 0.076, "cells": 125, "mean_from_the_stack_with_no_layer": 0.014}, "r2SCAN": {"vacuum_step_hafnia_less_silica_eV": 0.155, "slab_gap_eV": 3.776, "highest_filled_state_shares": {"Si": 0.0, "O": 0.95, "Hf": 0.04, "Y": 0.0, "Ta": 0.0}, "lowest_empty_state_shares": {"Si": 0.01, "O": 0.36, "Hf": 0.05, "Y": 0.0, "Ta": 0.58}, "threshold_shift_V": -2.068, "largest_force_left_eV_per_angstrom": 0.104, "dopants": {"Ta": {"effective_coordination_number": 5.04, "oxygen_bond_angstrom": 1.944, "share_of_its_oxygens_on_Si": 0.28, "share_of_its_oxygens_on_Hf": 0.67}, "Y": {"effective_coordination_number": 4.6, "oxygen_bond_angstrom": 2.231, "share_of_its_oxygens_on_Si": 0.53, "share_of_its_oxygens_on_Hf": 0.4}}, "Si_O_Si_bridges": 42, "oxygens_on_one_Si": 12, "O_O_bonds": 0}, "structure_from_the_learned_potentials": {"cell_angstrom": [10.5, 10.5, 30.0], "elements": "Si Si O O O O Si Si O Si Si Si O O Si O O O O O Si Si Si O Si Si O O Si Si O Si O O O O O Si Si O O O O O O O O O O O Si O Si O O O Si O O O Si O O O O O O O O Si Si O O O O O O O O Hf Hf O Hf Hf O O Hf O O Hf Hf O O O Hf O O O O O O O Hf O O Hf Hf Hf Hf O O Hf Hf O O O Hf Hf O O O O O O Hf O O Hf Hf O O O O Hf O O Hf O O O Hf O Hf O Y O O O O O O O O O Ta O Y O Ta O Y Ta Ta O O O O Y", "tags": "010100010111011111010101011000001110111100011011101101011010000110011010122222112222222112211212121211111112222112212221112122121212211111221111111111111111111111111111", "positions_angstrom": [[0.085, 1.847, 6.563], [1.074, 8.202, 9.6], [5.733, 1.923, 9.225], [10.235, 6.798, 16.224], [9.48, 2.924, 5.932], [9.494, 8.159, 6.503], [8.336, 3.964, 6.558], [6.03, 1.182, 16.425], [6.788, 7.422, 6.273], [0.1, 2.616, 11.733], [6.925, 1.809, 10.282], [1.659, 0.1, 11.635], [6.843, 3.628, 5.984], [4.107, 2.468, 12.558], [5.041, 7.254, 11.51], [2.35, 10.193, 13.031], [5.732, 5.735, 11.379], [0.305, 8.808, 14.296], [8.656, 5.58, 6.454], [7.494, 3.236, 14.892], [0.212, 9.227, 6.854], [0.236, 5.665, 15.082], [4.4, 2.756, 8.83], [9.492, 4.639, 14.97], [8.275, 7.118, 6.935], [8.728, 7.311, 10.056], [1.447, 9.095, 10.938], [4.267, 8.167, 5.491], [3.259, 9.254, 6.242], [3.869, 7.798, 8.61], [1.657, 8.867, 6.13], [5.261, 3.991, 6.245], [5.328, 9.262, 14.721], [8.236, 5.886, 10.695], [5.058, 0.328, 17.375], [4.216, 2.88, 5.62], [7.766, 0.676, 18.516], [7.224, 9.516, 11.779], [7.142, 4.935, 11.4], [3.616, 3.353, 10.102], [1.594, 2.156, 6.014], [10.28, 0.24, 6.367], [2.362, 7.375, 9.038], [4.671, 7.789, 10.007], [2.685, 1.041, 10.804], [8.092, 7.309, 8.555], [8.34, 1.554, 9.562], [3.909, 7.162, 12.627], [6.972, 3.336, 10.996], [3.715, 9.208, 7.812], [8.589, 3.865, 13.888], [8.324, 8.688, 10.858], [5.203, 6.975, 6.17], [9.547, 2.989, 12.924], [8.313, 3.641, 8.139], [7.613, 9.981, 13.287], [6.939, 9.528, 14.7], [0.012, 2.103, 8.164], [10.362, 7.215, 10.043], [4.516, 6.73, 7.61], [3.172, 1.799, 6.291], [5.078, 5.465, 5.545], [3.427, 1.845, 7.902], [1.296, 4.982, 16.153], [9.994, 3.324, 10.384], [3.462, 0.288, 5.734], [4.916, 3.97, 7.857], [6.094, 8.388, 11.99], [6.722, 0.447, 11.148], [9.313, 2.744, 9.033], [3.031, 2.543, 11.391], [0.502, 9.185, 8.472], [5.66, 1.938, 20.348], [4.356, 4.212, 22.696], [1.879, 2.457, 24.453], [4.688, 5.962, 24.507], [9.938, 2.455, 24.508], [1.879, 5.96, 24.454], [0.258, 0.467, 16.077], [3.103, 4.188, 16.625], [3.245, 9.459, 22.98], [7.128, 9.461, 24.452], [5.833, 7.708, 24.082], [0.581, 4.204, 24.083], [4.355, 0.71, 22.696], [1.828, 7.71, 22.495], [0.58, 7.706, 24.082], [2.635, 0.584, 18.996], [8.226, 2.552, 20.87], [0.584, 0.705, 24.083], [8.496, 9.458, 22.98], [6.088, 7.831, 17.295], [2.391, 5.495, 18.301], [9.608, 0.707, 22.695], [2.216, 4.081, 20.142], [7.078, 7.706, 22.495], [0.648, 9.562, 20.608], [1.879, 9.457, 24.453], [8.303, 9.442, 20.916], [7.13, 5.961, 24.455], [7.414, 4.022, 18.938], [3.25, 9.424, 20.867], [6.113, 3.815, 20.484], [0.261, 0.974, 11.689], [5.943, 6.261, 20.168], [4.331, 6.226, 19.046], [9.314, 4.188, 20.057], [3.244, 5.962, 22.981], [5.83, 0.708, 24.083], [4.687, 9.458, 24.507], [7.126, 2.457, 24.452], [1.752, 1.294, 17.281], [1.855, 8.074, 20.343], [9.938, 5.956, 24.505], [1.828, 4.209, 22.497], [5.969, 9.419, 19.939], [8.495, 2.455, 22.981], [8.495, 5.956, 22.98], [4.685, 2.462, 24.509], [7.311, 0.213, 15.876], [2.853, 2.368, 20.946], [9.586, 4.623, 18.006], [9.606, 4.204, 22.696], [4.556, 5.591, 17.166], [3.245, 2.461, 22.98], [7.078, 0.708, 22.496], [6.341, 2.646, 17.072], [5.83, 4.21, 24.084], [4.255, 9.852, 18.984], [7.075, 4.21, 22.497], [3.47, 8.057, 18.772], [1.828, 0.711, 22.496], [9.606, 7.707, 22.693], [7.391, 7.671, 20.359], [9.23, 9.1, 16.969], [2.962, 6.109, 20.767], [1.285, 0.967, 20.466], [4.338, 4.229, 19.65], [4.356, 7.71, 22.694], [9.938, 9.456, 24.507], [7.155, 0.608, 20.386], [8.445, 5.857, 20.912], [0.784, 8.859, 16.092], [0.893, 7.769, 18.37], [5.393, 3.428, 13.931], [8.444, 7.319, 18.706], [1.611, 3.186, 11.911], [7.606, 8.109, 15.079], [0.774, 6.013, 13.659], [4.121, 4.794, 14.884], [5.309, 1.526, 15.002], [9.082, 2.376, 16.799], [2.617, 7.81, 15.273], [2.855, 2.267, 15.864], [7.833, 7.456, 16.913], [2.505, 10.04, 16.573], [3.574, 0.201, 14.788], [0.404, 2.906, 20.361], [9.213, 0.497, 17.335], [7.522, 5.616, 16.47], [4.602, 7.06, 15.421], [7.891, 3.8, 17.01], [0.584, 5.967, 18.006], [7.539, 4.781, 12.985], [0.069, 0.852, 18.613], [0.473, 5.508, 19.904], [2.142, 3.106, 18.217], [1.834, 7.815, 13.184]]}, "structure_after_r2SCAN": {"cell_angstrom": [10.5, 10.5, 30.0], "elements": "Si Si O O O O Si Si O Si Si Si O O Si O O O O O Si Si Si O Si Si O O Si Si O Si O O O O O Si Si O O O O O O O O O O O Si O Si O O O Si O O O Si O O O O O O O O Si Si O O O O O O O O Hf Hf O Hf Hf O O Hf O O Hf Hf O O O Hf O O O O O O O Hf O O Hf Hf Hf Hf O O Hf Hf O O O Hf Hf O O O O O O Hf O O Hf Hf O O O O Hf O O Hf O O O Hf O Hf O Y O O O O O O O O O Ta O Y O Ta O Y Ta Ta O O O O Y", "tags": "010100010111011111010101011000001110111100011011101101011010000110011010122222112222222112211212121211111112222112212221112122121212211111221111111111111111111111111111", "positions_angstrom": [[0.085, 1.847, 6.563], [1.054, 8.162, 9.573], [5.733, 1.923, 9.225], [10.341, 6.683, 16.134], [9.48, 2.924, 5.932], [9.494, 8.159, 6.503], [8.336, 3.964, 6.558], [6.172, 1.116, 16.356], [6.788, 7.422, 6.273], [0.125, 2.544, 11.7], [6.925, 1.774, 10.281], [1.644, 0.02, 11.584], [6.843, 3.628, 5.984], [4.092, 2.214, 12.587], [5.088, 7.214, 11.488], [2.357, 10.114, 12.954], [5.771, 5.689, 11.379], [0.376, 8.694, 14.227], [8.656, 5.58, 6.454], [7.545, 3.194, 14.807], [0.212, 9.227, 6.854], [0.344, 5.555, 15.007], [4.4, 2.756, 8.83], [9.603, 4.507, 14.943], [8.275, 7.118, 6.935], [8.752, 7.261, 10.035], [1.401, 9.02, 10.917], [4.267, 8.167, 5.491], [3.259, 9.254, 6.242], [3.869, 7.798, 8.61], [1.657, 8.867, 6.13], [5.261, 3.991, 6.245], [5.411, 9.215, 14.636], [8.252, 5.826, 10.623], [5.209, 0.265, 17.308], [4.216, 2.88, 5.62], [7.991, 0.59, 18.426], [7.286, 9.468, 11.737], [7.188, 4.901, 11.395], [3.656, 3.294, 10.151], [1.594, 2.156, 6.014], [10.28, 0.24, 6.367], [2.362, 7.375, 9.038], [4.684, 7.757, 9.995], [2.665, 0.952, 10.723], [8.092, 7.309, 8.555], [8.339, 1.554, 9.548], [3.975, 7.137, 12.615], [6.961, 3.281, 11.052], [3.715, 9.208, 7.812], [8.667, 3.809, 13.845], [8.406, 8.645, 10.839], [5.203, 6.975, 6.17], [9.58, 2.892, 12.887], [8.313, 3.641, 8.139], [7.684, 9.944, 13.225], [7.027, 9.451, 14.641], [0.012, 2.103, 8.164], [10.376, 7.126, 9.964], [4.516, 6.73, 7.61], [3.172, 1.799, 6.291], [5.078, 5.465, 5.545], [3.427, 1.845, 7.902], [1.43, 4.879, 16.047], [10.016, 3.306, 10.376], [3.462, 0.288, 5.734], [4.916, 3.97, 7.857], [6.173, 8.324, 11.927], [6.736, 0.38, 11.09], [9.313, 2.744, 9.033], [3.051, 2.409, 11.39], [0.502, 9.185, 8.472], [5.86, 1.801, 20.259], [4.573, 4.074, 22.573], [2.097, 2.318, 24.331], [4.906, 5.823, 24.385], [10.155, 2.316, 24.386], [2.097, 5.821, 24.332], [0.443, 0.379, 15.962], [3.248, 4.102, 16.522], [3.463, 9.32, 22.858], [7.346, 9.322, 24.33], [6.051, 7.569, 23.96], [0.799, 4.066, 23.96], [4.573, 0.571, 22.574], [2.045, 7.571, 22.372], [0.798, 7.567, 23.959], [2.811, 0.401, 18.84], [8.448, 2.404, 20.753], [0.801, 0.567, 23.961], [8.714, 9.319, 22.858], [6.249, 7.764, 17.191], [2.562, 5.372, 18.183], [9.825, 0.568, 22.573], [2.413, 3.944, 20.024], [7.296, 7.567, 22.372], [0.861, 9.438, 20.494], [2.097, 9.319, 24.331], [8.519, 9.31, 20.792], [7.347, 5.822, 24.332], [7.605, 3.906, 18.852], [3.467, 9.283, 20.747], [6.286, 3.67, 20.381], [0.251, 0.903, 11.614], [6.131, 6.166, 20.047], [4.518, 6.099, 18.946], [9.51, 4.05, 19.958], [3.462, 5.823, 22.858], [6.048, 0.57, 23.96], [4.905, 9.32, 24.385], [7.343, 2.319, 24.33], [1.966, 1.164, 17.148], [2.041, 7.95, 20.221], [10.156, 5.817, 24.383], [2.046, 4.07, 22.375], [6.189, 9.292, 19.828], [8.712, 2.317, 22.859], [8.713, 5.818, 22.858], [4.903, 2.323, 24.386], [7.431, 0.122, 15.803], [3.063, 2.223, 20.807], [9.766, 4.492, 17.903], [9.823, 4.066, 22.574], [4.714, 5.495, 17.041], [3.463, 2.322, 22.858], [7.295, 0.569, 22.374], [6.499, 2.56, 17.024], [6.048, 4.071, 23.961], [4.466, 9.71, 18.898], [7.293, 4.071, 22.375], [3.663, 7.933, 18.629], [2.046, 0.572, 22.373], [9.824, 7.569, 22.571], [7.603, 7.54, 20.244], [9.38, 9.014, 16.856], [3.166, 5.981, 20.641], [1.496, 0.845, 20.34], [4.54, 4.101, 19.512], [4.574, 7.572, 22.571], [10.155, 9.317, 24.385], [7.364, 0.472, 20.28], [8.656, 5.735, 20.789], [0.941, 8.753, 15.999], [1.072, 7.658, 18.245], [5.476, 3.352, 13.817], [8.636, 7.201, 18.576], [1.645, 3.077, 11.906], [7.713, 8.031, 14.964], [0.783, 5.887, 13.541], [4.241, 4.734, 14.752], [5.484, 1.489, 14.92], [9.214, 2.274, 16.638], [2.606, 7.559, 15.229], [3.009, 2.202, 15.712], [7.99, 7.372, 16.8], [2.703, 9.95, 16.295], [3.713, 0.277, 14.551], [0.618, 2.78, 20.239], [9.401, 0.414, 17.207], [7.662, 5.531, 16.393], [4.666, 7.003, 15.36], [8.055, 3.714, 16.923], [0.751, 5.856, 17.904], [7.685, 4.792, 12.941], [0.272, 0.771, 18.477], [0.667, 5.383, 19.794], [2.351, 2.972, 18.095], [1.866, 7.69, 13.129]]}, "run_times": ["melt and quench of 2 cells with the learned potential PET-MAD, 64 runs (168 atoms): 2,266 to 6,217 s each on 4 vCPUs (AMD EPYC, Intel Xeon).", "r²SCAN relaxation, 128 runs (168 atoms): 132 to 744 s each on 16 vCPUs (AMD EPYC, Intel Xeon).", "HSE06 single point, 4 runs (168 atoms): 416 to 631 s each on 16 vCPUs (AMD EPYC)."]}